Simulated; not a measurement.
{"formula": "CsBa2NpO5", "space_group": "Immm", "property": "Bader charges", "method": {"name": "r²SCAN+U (U = 1 eV on Np), with Bader's analysis of the density", "program": "our DFT code", "known_error": "In our tests on over 100 crystals, our DFT code's and VASP's mean charges of an element differed by 0.01 e in the median, and by about 0.3 e at most, in perchlorates, where our DFT code's match a calculation with all the electrons."}, "notes": ["A Bader charge is not an oxidation state: in a salt it's usually smaller, and in an alloy it also counts how the atoms share the space.", "Our own script averages the atoms' charges, and gives any maximum of the density on a bond between two like atoms of a non-metal or metalloid to those atoms.", "The values leave out spin–orbit coupling.", "The remaining notes are on the crystal's structure and ground state.", "The ground state's moments on neptunium are the spins alone, without the orbital moments that spin–orbit coupling brings. The real moments on neptunium, and their order, may be quite different, or they may vanish.", "With spin–orbit coupling a gap in r²SCAN+U is usually too narrow, so it needn't be nearer the real one than the gap without.", "r²SCAN+U can choose the wrong magnetic order, or give one to a crystal that really has none."], "values": {"mean_charges_e": {"Cs": 0.83, "Ba": 1.54, "Np": 2.62, "O": -1.3}, "mean_basin_volumes_Å3": {"Cs": 34.9, "Ba": 25.4, "Np": 14.9, "O": 16.2}}, "structure": {"cell": {"a": 4.467, "b": 6.689, "c": 12.159}, "sites": [["Cs", "2a", 0, 0, 0], ["Ba", "4j", 0.5, 0, 0.2752], ["Np", "2c", 0.5, 0.5, 0], ["O", "2d", 0.5, 0, 0.5], ["O", "8l", 0, 0.2102, 0.3688]], "relaxed_in": "r²SCAN+U (U = 1 eV on Np)", "starting_structure": "a calculated one from the Alexandria database"}, "ground_state": {"method": "r²SCAN+U", "program": "our DFT code", "energy_above_hull_meV_per_atom": 0, "magnetic_order": "antiferromagnetic"}, "run_times": {"this_property": ["Our DFT code, r²SCAN+U single point with Bader charges (18 atoms, 120 k-points, spin-polarised): 61 s on 16 vCPUs (Intel Xeon)."]}}